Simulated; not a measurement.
{"formula": "NaPaCl5", "space_group": "C2/c", "property": "orbital make-up of the electronic states", "method": {"name": "r²SCAN+rVV10, with Löwdin's projections of the states", "program": "our DFT code", "known_error": "In our tests on 61 crystals, our DFT code and VASP agreed within 0.05 eV on a centre and 1 point on a share nine times in ten, but another choice of orbitals often changes a share by 10 to 60% of itself, and typically moves a centre by 0.1 eV, or by 0.3 for an early metal's d and 0.7 for a metal's p."}, "notes": ["Our DFT code projects the states on free atoms' orbitals, made orthogonal by Löwdin's method, and our own script averages over energy, so counts and shares are approximate.", "A shell's centre is the mean energy of the middle 80% of its filled states, over all its element's atoms, and its marks are the means around their 10% and 90% points. Its count includes its share of the bonds, so a formally empty shell has one too.", "Energies are from the valence-band top, and states are counted down to −12 eV, or −17 for Pa 6d and Cl 3p. A shell may have gaps between its marks, so its centre is a mean and needn't be a level. Weight in a distant band can pull a mark far out, and the centre too.", "In reality the 5f states of Pa are much changed by spin–orbit coupling and by correlation, which are left out, so their figures are only a rough guide.", "The shares of the highest filled and the lowest empty state are means over any states that are degenerate with them. Those within 0.3 eV can differ, since a flatter band nearby can outweigh that state.", "The rest of the states lies in shells that aren't named, such as most elements' outer s, or in no orbital, as between the atoms. Most metals' empty p shells aren't projected on, so their neighbours' counts and shares take in part of that weight.", "The d shell of Pa is wide enough to take in part of the neighbours' states, so its weight in the filled states can be too high.", "The remaining notes are on the crystal's structure and ground state.", "Few compounds of Pa have been made, so a missing competing phase is likelier than usual.", "A partly filled 5f shell has several states in r²SCAN, and a calculation can end in one that is up to 0.1 eV per atom above the lowest, with another gap and another ranking of the magnetic orders.", "r²SCAN puts the filled 5f levels of protactinium too high and the empty ones too low, so the real gap may be much wider than r²SCAN's, as it was by 1.5 to 2 eV in our tests of three dioxides.", "With spin–orbit coupling a gap in r²SCAN+rVV10 is usually too narrow, so it needn't be nearer the real one than the gap without.", "r²SCAN+rVV10 can choose the wrong magnetic order, or give one to a crystal that really has none."], "caution": "The crystal's structure or ground state is in some doubt; see the notes after the results.", "values": {"filled_shells": {"Pa 6d": {"electrons_per_atom": 2.0, "centre_eV": null, "lower_mark_eV": null, "upper_mark_eV": -3.7}, "Pa 5f": {"electrons_per_atom": 1.8, "centre_eV": -1.55, "lower_mark_eV": -4.2, "upper_mark_eV": 0.0}, "Cl 3p": {"electrons_per_atom": 5.4, "centre_eV": -3.98, "lower_mark_eV": -5.2, "upper_mark_eV": -3.1}}, "shares_within_0.3_eV_of_the_valence_band_top_percent": {"Pa 5f": 100}, "shares_within_0.3_eV_of_the_conduction_band_bottom_percent": {"Pa 5f": 89, "Cl 3p": 7, "Pa 6d": 1, "the rest": 3}, "shares_of_the_highest_filled_state_percent": {"Pa 5f": 100}, "shares_of_the_lowest_empty_state_percent": {"Pa 5f": 91, "Cl 3p": 6, "the rest": 3}}, "structure": {"cell": {"a": 11.465, "b": 8.058, "c": 10.402, "beta": 116.22}, "sites": [["Na", "4e", 0, 0.4808, 0.25], ["Pa", "4a", 0, 0, 0], ["Cl", "4e", 0, 0.1129, 0.25], ["Cl", "8f", 0.0729, 0.2998, 0.9731], ["Cl", "8f", 0.2397, 0.0935, 0.6446]], "relaxed_in": "r²SCAN+rVV10", "starting_structure": "a calculated one from the Alexandria database"}, "ground_state": {"method": "r²SCAN+rVV10", "program": "our DFT code", "energy_above_hull_meV_per_atom": 72, "magnetic_order": "antiferromagnetic", "kind_of_order_is_decided_in_this_method": false}, "notes_on_the_results": {"notes": ["Part of Pa 6d lies far down, among the s bands, which pull its lower mark down to −16.2 eV, and can pull its centre too, which comes out at −6.53 eV, so neither is given as a value.", "The remaining notes are on the crystal's structure and ground state.", "The ground state's moments on protactinium are the spins alone, without the orbital moments that spin–orbit coupling brings. The real moments on protactinium, and their order, may be quite different, or they may vanish.", "The magnetic order is undecided, since the lowest states are too close to rank with confidence.", "The gap depends on the order: in r²SCAN+rVV10 and on the same k-points, another state, with a net moment of 1.0 μB per formula unit, has a gap that is 0.12 eV narrower."]}, "run_times": {"this_property": ["Our DFT code, r²SCAN+rVV10 single point with density of states (14 atoms, 4×4×4 k-mesh, 9×9×9 k-mesh for the density of states, spin-polarised): 4.7 min on 16 vCPUs (Intel Xeon)."]}}